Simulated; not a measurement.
{"material": "amorphous Al₇₉Y₂₁ oxide", "nominal_atomic_percent": {"Al": 31.6, "O": 60.0, "Y": 8.4}, "how_its_cells_were_made": "The learned potential PET-MAD-S 1.6 cooled 6 melts of about 100 atoms (starting temperature 3400 to 4100 K) at 74 to 90 K/ps, with its pressure corrected to DFT's, to 45% of their starting temperature, and then to 300 K in a few ps. VASP, in r²SCAN+rVV10 without spin, then relaxed each glass's atoms and volume at 0 K. Springs kept the hot anions from pairing. So fast a quench leaves more disorder than a real glass has, and the composition may really crystallise or unmix.", "cells": 6, "density": {"method": "The volume that VASP's r²SCAN+rVV10 gave after the learned potential's quench.", "known_error": "It was 4% from the measured density (root mean square) in 45 oxide glasses and dense films.", "g_per_cm3": 3.64}, "thermal_conductivity": {"method": "Calculated by the harmonic theory of Allen and Feldman, in r²SCAN+rVV10 without spin, by our plane-wave PAW DFT code. That relaxed each cell's atoms again at its volume, to 0.003 eV/Å, and found its force constants by perturbation theory, at 500 eV and Γ. They were interpolated to 4×4×4 wavevectors, with the long-ranged forces of the Born charges. A mode's diffusivity sums its couplings to the others by the heat flux, and we gave that sum's delta function a Gaussian's standard deviation of 1.4 meV, which is four spacings of the lower half of the modes. The modes have Bose–Einstein statistics, and the structure is frozen at every temperature. Anharmonicity, the long free paths of sound waves, any electrons' heat and a film's interfaces are left out.", "known_error": "It usually reads low, and it failed its check on films. For about 55 bulk oxide glasses at room temperature, it gave a median 0.8 of the measured value, and 0.65 to 1.1 for eight in ten. About a quarter of those were measured as diffusivities, which we multiplied by our own heat capacities. For 19 oxide and nitride films the median was 0.8 too, but that range was 0.5 to 1.6, and it predicted the changes between one laboratory's films no better than assuming none. In–Zn and In–Ga–Zn oxides read 0.45 to 0.75, and no oxide of Hf or Zr could be checked. Other temperatures are nearly unchecked, and the cold values can be much lower still, as Si₃N₄'s was at 100 K.", "numerical_tests": "In tests on three to fourteen oxide cells each, other k-points, a higher cutoff or HSE06 moved the value at 300 K by under 2%. Twice the atoms moved Al₂O₃'s by 2%, and SiO₂'s by −1 ± 8%. VASP's force constants, with our own sum, agreed within 3% in two cells.", "at_300_k_w_per_m_k": 1.21, "its_standard_error_over_the_cells": 0.03, "by_cell_at_300_k_w_per_m_k": {"1": 1.11, "2": 1.13, "3": 1.22, "4": 1.23, "5": 1.31, "6": 1.25}, "thermal_diffusivity_at_300_k_mm2_per_s": 0.506, "by_temperature_w_per_m_k": {"100 K": 0.5, "150 K": 0.761, "200 K": 0.959, "250 K": 1.1, "300 K": 1.21, "400 K": 1.35, "500 K": 1.43, "600 K": 1.47}}, "minimum_thermal_conductivity": {"method": "Cahill and Pohl's formula, for comparison, with the speeds of sound from Voigt's averages of VASP's r²SCAN+rVV10 elastic constants. For those a learned potential proposed how the ions follow a strain.", "known_error": "For about 75 oxides and nitrides, the value at 300 K was a median 1.0 times the measured one, and 0.7 to 1.6 for eight in ten. Such cells' Young's moduli average about a fifth under the measured ones, so the speeds are probably a tenth low.", "longitudinal_and_transverse_speeds_km_per_s": [6.98, 3.76], "at_300_k_w_per_m_k": 1.3, "at_high_temperature_w_per_m_k": 1.6}, "thermodynamics": {"method": "Our harmonic sums over the same r²SCAN+rVV10 modes of our DFT code, at constant volume.", "known_error": "They weren't checked against measurements. They leave out anharmonicity, expansion, the glass transition and the configurational entropy.", "heat_capacity_j_per_g_k": {"100 K": 0.213, "150 K": 0.357, "200 K": 0.48, "250 K": 0.58, "300 K": 0.658, "400 K": 0.764, "500 K": 0.827, "600 K": 0.867}, "vibrational_entropy_at_300_k_j_per_k_and_mole_of_atoms": 14.9, "zero_point_energy_mev_per_atom": 84.7}, "vibrations": {"method": "Our sums over the same harmonic r²SCAN+rVV10 modes and Allen–Feldman diffusivities of our DFT code, with the cells pooled. A participation ratio is 1 where all atoms share a mode's energy equally.", "known_error": "They weren't checked against measurements. In four cells of various glasses, VASP's wavenumbers agreed within about 5 cm⁻¹ (root mean square). So small a cell describes the lowest band poorly, and overstates a localised mode's participation ratio.", "columns": ["per cent of the modes", "their mean diffusivity in mm²/s", "per cent of the conductivity at 300 K", "their mean participation ratio at Γ", "per cent of the infrared intensity at Γ, by the Born charges of every cell"], "by_wavenumber_per_cm": {"0 to 100": [3.8, 0.979, 10.9, 0.21, 0.8], "100 to 200": [13.2, 0.627, 23.3, 0.35, 3.6], "200 to 300": [15.0, 0.556, 21.7, 0.48, 7.3], "300 to 400": [14.4, 0.517, 17.5, 0.49, 10.9], "400 to 500": [12.5, 0.449, 11.4, 0.45, 12.6], "500 to 600": [10.8, 0.358, 6.6, 0.39, 14.3], "600 to 700": [10.3, 0.282, 4.0, 0.33, 19.2], "700 to 800": [9.6, 0.259, 2.8, 0.27, 17.5], "800 to 900": [7.0, 0.245, 1.5, 0.19, 9.7], "900 to 1000": [3.2, 0.19, 0.4, 0.09, 3.9], "1000 to 1100": [0.2, 0.064, 0.0, 0.03, 0.4]}}, "dielectric_response": {"method": "Perturbation theory in r²SCAN+rVV10 by our DFT code, on a shifted 2×2×2 mesh, with the ions' part from the harmonic modes at Γ. One soft mode can dominate that part in a cell, so these are medians over every cell.", "known_error": "These weren't themselves checked against measurements. In 356 oxide cells both constants were a median 2% above those of a method in VASP, whose static constant erred by about 25% against measured oxides. That one was 1.6 to 1.8 times too high for five of nine films with much La or Zr, and only 0.4 to 0.6 of the four highest measured constants, those of Nb₂O₅, SrTa₂O₆, LaLuO₃ and a bismuth borate.", "electronic_dielectric_constant": 3.03, "static_dielectric_constant": 10.2, "mean_born_charges_e": {"Al": 2.73, "O": -1.94, "Y": 3.6}}, "run_times": ["r²SCAN+rVV10 relaxation, perturbation theory with a field and Allen–Feldman sums in our DFT code, 6 runs (100 atoms): 356 to 517 s each on 16 vCPUs (AMD EPYC)."]}